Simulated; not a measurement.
{"formula": "Na6ZnSn2", "space_group": "C2/m", "property": "Bader charges", "method": {"name": "r²SCAN, with Bader's analysis of the density", "program": "our DFT code", "known_error": "In our tests on over 100 crystals, our DFT code's and VASP's mean charges of an element differed by 0.01 e in the median, and by about 0.3 e at most, in perchlorates, where our DFT code's match a calculation with all the electrons."}, "notes": ["A Bader charge is not an oxidation state: in a salt it's usually smaller, and in an alloy it also counts how the atoms share the space.", "Our own script averages the atoms' charges, and gives any maximum of the density on a bond between two like atoms of a non-metal or metalloid to those atoms.", "The values leave out spin–orbit coupling."], "caution": "The crystal's structure or ground state is in some doubt; see the notes after the results.", "values": {"mean_charges_e": {"Na": 0.76, "Zn": -0.57, "Sn": -2.0}, "mean_basin_volumes_Å3": {"Na": 12.4, "Zn": 35.6, "Sn": 71.1}}, "structure": {"cell": {"a": 10.017, "b": 5.459, "c": 9.329, "beta": 98.34}, "sites": [["Na", "4i", 0.1743, 0, 0.5916], ["Na", "4i", 0.2929, 0, 0.9305], ["Na", "4i", 0.4701, 0, 0.2729], ["Zn", "2a", 0, 0, 0], ["Sn", "4i", 0.145, 0, 0.2496]], "relaxed_in": "r²SCAN", "starting_structure": "a measured one from the Crystallography Open Database"}, "ground_state": {"method": "r²SCAN", "program": "our DFT code", "energy_above_hull_meV_per_atom": 0, "magnetic_order": "none"}, "notes_on_the_results": {"notes": ["The remaining notes are on the crystal's structure and ground state.", "In r²SCAN, a gap as narrow as this crystal's is often half the real one, or less."]}, "run_times": {"this_property": ["Our DFT code, r²SCAN single point with Bader charges (9 atoms, 160 k-points): 19 s on 4 vCPUs (AMD EPYC)."]}}